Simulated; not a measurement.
{"formula": "La4Bi2S9", "space_group": "Pnma", "property": "point defect", "of": {"defect": "Zr on La's site", "site": ["La", "4c", 0.0509, 0.25, 0.2444]}, "method": {"name": "r²SCAN+rVV10 supercell at one k-point, searched from several starting structures in PBEsol, corrected for its size, and set against HSE06's band edges", "program": "VASP 6.6.1, with our DFT code for the band edges and the permittivity, and pydefect 0.10.1 for the correction"}, "notes": ["Charges from +1 to −1 were calculated, in a supercell of 180 atoms whose images lie 12.1 Å apart. There, at one mean-value k-point, away from Γ, VASP relaxed 14 defect structures with PBEsol, and then, with r²SCAN+rVV10, the best at each charge that the defect held. A relaxation stops, often at its first step in the second functional, once it is predicted to gain under 4 meV more in the first or 8 meV in the second, and that gain is counted. One that runs out of steps may have up to 50 meV left. The size correction (after Kumagai and Oba) uses a static permittivity of 23 to 30 by axis. Of three sites it is on the one that is lowest at a charge of +1, by 0.09 and 0.20 eV in PBEsol. Its other charges were started only there, and on another site its levels may differ. Of the four sites that La has, only three were calculated.", "Each charge's spin was chosen at a k-point that splits degenerate levels, and in PBEsol unless another came close there, so a higher one may be the true one. Only the nearest neighbours are listed, so longer bonds may be left out."], "caution": "The crystal's structure or ground state is in some doubt; see the notes after the results.", "structure": {"cell": {"a": 28.467, "b": 4.025, "c": 12.907}, "sites": [["La", "4c", 0.0509, 0.25, 0.2444], ["La", "4c", 0.1866, 0.25, 0.1124], ["La", "4c", 0.3075, 0.25, 0.9319], ["La", "4c", 0.3206, 0.25, 0.2674], ["Bi", "4c", 0.0606, 0.25, 0.5742], ["Bi", "4c", 0.4344, 0.25, 0.4445], ["S", "4c", 0.1341, 0.25, 0.9013], ["S", "4c", 0.1453, 0.25, 0.322], ["S", "4c", 0.1574, 0.25, 0.598], ["S", "4c", 0.2558, 0.25, 0.7358], ["S", "4c", 0.2687, 0.25, 0.469], ["S", "4c", 0.3881, 0.25, 0.6286], ["S", "4c", 0.4396, 0.25, 0.2115], ["S", "4c", 0.4602, 0.25, 0.9049], ["S", "4c", 0.4987, 0.25, 0.6119]], "relaxed_in": "r²SCAN+rVV10", "starting_structure": "a calculated one from the Materials Project"}, "values": {"host_band_gap_eV": 1.71, "stable_charges": [1, -1], "transition_levels": [{"charges": "+1/-1", "above_valence_band_eV": 1.56, "below_conduction_band_eV": 0.15}], "formation_energy_with_fermi_level_at_valence_band_top_eV": {"+1": 0.19, "-1": 3.3}, "formation_energy_with_fermi_level_in_mid_gap_eV": 1.04, "growth_for_these_energies": {"favours_the_defect": "most", "chemical_potentials_from_elements_at_0_K_eV": {"Zr": -4.37, "La": -5.16}, "in_equilibrium_with": ["the phases into which the crystal would decompose, in its place", "elemental Bi", "solid La₂S₃ from the Materials Project", "solid LaBiS₃ (structure by analogy)", "solid La₂ZrS₅ from the Materials Project"]}}, "ground_state": {"method": "r²SCAN+rVV10", "program": "our DFT code", "energy_above_hull_meV_per_atom": 13, "magnetic_order": "none"}, "notes_on_the_results": {"notes": ["Aligned by the mean electrostatic potential, HSE06's valence-band top lies 0.32 eV below r²SCAN+rVV10's, and its conduction-band bottom 0.12 eV above r²SCAN+rVV10's, whose gap is 1.27 eV with the supercell's settings. These values leave out spin–orbit coupling, which narrows the ground state's gap by 0.03 eV. Unless it is said below, a deep level stays put while those edges move, so its depth changes by that edge's shift.", "The level (+1/−1) takes more than one electron at once (negative U), and there the charge 0 lies 0.13 eV higher by a hydrogen-like estimate.", "At a charge of +1, it has 7 S at 2.60 to 2.81 Å, where La had 8 S at 2.87 to 3.22 Å (of which 1 S is now 3.78 Å away). At a charge of −1, it has 7 S at 2.59 to 2.89 Å, where La had 8 S at 2.87 to 3.22 Å (of which 1 S is now 3.80 Å away), and lies 0.3 Å off the site.", "These energies put the crystal 13 meV per atom above its competing phases of other formulas, which is within the functional's error, so it is taken as level with them, which narrows the chemical potentials' range or fixes them.", "Where Zr has a partly filled d or f shell, its levels are less sure, since r²SCAN misplaces such a shell. Much of the conduction-band bottom lies on La, whose 4f levels r²SCAN+rVV10 misplaces, so the defect's levels are less sure than usual. At a charge of −1 the extra electrons spread widely from each of the search's usual starting structures that settled in PBEsol, whose conduction band lies too low. So four distorted starting structures were relaxed again at a k-point where that band lies 0.39 eV higher. The lowest structure that kept those electrons localised was relaxed in r²SCAN+rVV10 at the usual k-point, and kept them there too.", "The remaining notes are on the crystal's structure and ground state.", "Spin–orbit coupling narrows the gap in r²SCAN+rVV10 little, if at all. In our tests on such compounds of Pb, Bi or Po, that gap was typically 20 to 30% narrower than HSE06's, which may itself be too wide."], "on_the_method": {"known_error": "Twenty donors' levels were 0.15 eV from measured ones on average, but the seven deeper than 0.1 eV were 0.4 off and the worst 1.4; formation energies were 0.5 eV off for Schottky and Frenkel pairs, nearly all in halides, and a like calculation of neutral oxygen vacancies was 0.8 eV off."}}, "run_times": {"this_property": ["Our DFT code, r²SCAN single point, 2 runs (60 atoms): 23 s (10 k-points) and 47 s (28 k-points) on 16 vCPUs (AMD EPYC).", "Our DFT code, r²SCAN single point with band energies, 2 runs (60 atoms, 10 k-points): 35 s (bands at 9 k-points) and 99 s (bands at 40 k-points) on 16 vCPUs (AMD EPYC).", "Our DFT code, HSE06 single point (60 atoms, 6 k-points): 12 min on 32 vCPUs (AMD EPYC).", "Our DFT code, r²SCAN single point with band energies (60 atoms, 21 k-points, bands at 4 k-points): 21 s on 16 vCPUs (AMD EPYC).", "Our DFT code, r²SCAN DFPT Γ-point phonons, permittivity and Born charges with their ground state (60 atoms, 16 k-points, further k-points of its own for the field's response): 15 min on 16 vCPUs (AMD EPYC).", "pydefect, finite-size charge corrections, 17 runs: 2 to 5 s each on 4 vCPUs, summing to 57 s.", "Its runs, timed or not, include those on the perfect crystal, and any on an element, but not those behind its hull of competing phases."]}}